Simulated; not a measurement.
{"material": "amorphous B₀.₅Be₀.₅O₀.₉₁N₀.₂₃ on 4H-SiC", "family": "amorphous insulators on GaN and silicon carbide", "design": {"channel": "4H-SiC", "host": "B", "guest": "Be", "share": 0.5, "nitrogen": 0.2}, "what": "one cell of amorphous B₀.₅Be₀.₅O₀.₉₁N₀.₂₃", "formula": "Be34B34N16O61", "method": "Quenched from the melt with the learned potential PET-MAD, which also gave the vibrations, and relaxed with its cell in r²SCAN (our DFT code). The gap with vibrations is from one snapshot, so its difference from the gap at rest is noisy. A gap is at Γ. It passes over one filled level for every 20 anions, and up to as many empty ones that are spread over fewer than ten atoms. The optical permittivity is from r²SCAN in VASP.", "check_against_measurements": {"summary": "Barriers for holes were compared with 18 photoemission values from three groups, mostly of simple oxides on GaN. A change of insulator within one group's values was 0.63 eV off, against 1.03 eV for predicting no change, but among the metal oxides alone it was hardly better than predicting no change. Barriers for electrons failed the same check (1.6 eV off, no better than no change), and oxynitrides, the interface's own dipole and the other properties are unchecked.", "properties": {"barrier for holes": {"bar": "missed, with an error in a change of 0.63 eV, where 0.5 was allowed and predicting no change gives 1.03", "least_change_taken_as_resolved": "0.65 eV"}}, "failed": {"barrier for electrons": "an error in a change of 1.63 eV, against a bar of 0.50 and 1.60 for predicting no change"}}, "known_limit": "Against 12 measured cases on GaN and SiC, ten of this method's conduction edges were within about 0.8 eV, as often high as low. MgO's was about 3 eV too low, and that of an oxide of Al and Ti 1.5 eV too high. So a change in the barrier for electrons between insulators was no better than predicting none.", "caveats": ["By our own rule, a cell is partly crystallised if its cations' strongest Bragg peak is over half a perfect crystal's. Glassy ones have 0.15 to 0.4 of it, and some lie between.", "The hybrid's gaps of these glasses can miss those of real films by about 2 eV either way. Silica's is 9.9 eV against a measured 8.9 (Afanas'ev and Stesmans, 2000), and MgO's barriers on GaN are 2.3 eV for holes and 0.1 for electrons, against a measured 1.2 and 2.8 (Supardan and colleagues, 2019)."], "quench_ps": 14.7, "partly_crystallised": false, "density_g_cm3": 2.07, "optical_permittivity_zz": 2.553, "gap_ev": {"r2scan": 4.643, "hse06": 5.662, "dielectric_dependent_pbe0": 7.664, "dielectric_dependent_pbe0_with_vibrations": 7.394}, "cations": {"B": {"anions_around": 3.0, "median_bond_angstrom": 1.388}, "Be": {"anions_around": 3.588, "median_bond_angstrom": 1.631}}, "largest_force_left_ev_angstrom": 0.059, "structure_from_learned_potential": {"lattice_angstrom": [[11.478, 0.0, 0.0], [0.0, 11.478, 0.0], [0.0, 0.0, 11.478]], "sites_fractional": [["N", 0.6507, 0.2586, 0.7779], ["O", 0.1858, 0.9351, 0.9077], ["B", 0.9864, 0.3053, 0.8514], ["O", 0.7541, 0.6117, 0.4769], ["O", 0.3807, 0.5797, 0.3632], ["O", 0.6708, 0.6509, 0.7929], ["B", 0.2199, 0.7641, 0.641], ["B", 0.7833, 0.5485, 0.1559], ["B", 0.5584, 0.1978, 0.0355], ["B", 0.1396, 0.4511, 0.2347], ["O", 0.3428, 0.233, 0.4802], ["N", 0.1058, 0.7282, 0.6221], ["O", 0.5533, 0.8931, 0.0247], ["O", 0.7177, 0.4075, 0.4611], ["B", 0.8523, 0.6767, 0.4562], ["Be", 0.4107, 0.5763, 0.9571], ["O", 0.8762, 0.6154, 0.1274], ["N", 0.8005, 0.2439, 0.5843], ["O", 0.3294, 0.2902, 0.0688], ["O", 0.6981, 0.4349, 0.9028], ["O", 0.9988, 0.1128, 0.3769], ["Be", 0.8461, 0.7351, 0.0603], ["O", 0.8853, 0.3176, 0.801], ["O", 0.2401, 0.3896, 0.2588], ["O", 0.4679, 0.1215, 0.0534], ["O", 0.8998, 0.1623, 0.0204], ["B", 0.8291, 0.9183, 0.1786], ["B", 0.5569, 0.2473, 0.6943], ["O", 0.5793, 0.5474, 0.3941], ["O", 0.3437, 0.5762, 0.8484], ["Be", 0.8159, 0.3573, 0.2341], ["O", 0.3919, 0.4738, 0.0561], ["B", 0.4681, 0.5044, 0.3799], ["B", 0.7589, 0.035, 0.3443], ["Be", 0.3438, 0.1541, 0.1149], ["O", 0.4623, 0.1782, 0.7147], ["B", 0.3389, 0.9677, 0.6549], ["N", 0.853, 0.0046, 0.2702], ["B", 0.6874, 0.3782, 0.7991], ["B", 0.2815, 0.5974, 0.7493], ["Be", 0.7735, 0.2073, 0.0497], ["O", 0.7063, 0.7501, 0.0433], ["O", 0.2912, 0.7792, 0.2829], ["Be", 0.145, 0.0178, 0.1708], ["Be", 0.0202, 0.7972, 0.0814], ["O", 0.8999, 0.8298, 0.1539], ["O", 0.0214, 0.1009, 0.1755], ["B", 0.4241, 0.7176, 0.601], ["Be", 0.2515, 0.7572, 0.1555], ["O", 0.0495, 0.2862, 0.1038], ["B", 0.0811, 0.9436, 0.961], ["B", 0.4248, 0.3594, 0.0494], ["Be", 0.7029, 0.3616, 0.592], ["N", 0.1149, 0.0466, 0.7166], ["N", 0.3697, 0.022, 0.5456], ["O", 0.0772, 0.6003, 0.9405], ["Be", 0.7627, 0.552, 0.8006], ["O", 0.446, 0.3829, 0.3821], ["Be", 0.3346, 0.3046, 0.3383], ["O", 0.5288, 0.6841, 0.6411], ["Be", 0.22, 0.9738, 0.7834], ["B", 0.0774, 0.3804, 0.0301], ["N", 0.893, 0.8689, 0.7162], ["O", 0.3558, 0.1794, 0.2616], ["O", 0.3257, 0.8222, 0.0605], ["Be", 0.47, 0.2917, 0.4858], ["Be", 0.0046, 0.8257, 0.5962], ["Be", 0.4524, 0.7951, 0.0235], ["Be", 0.672, 0.1368, 0.8554], ["Be", 0.808, 0.2311, 0.729], ["B", 0.6612, 0.8582, 0.0624], ["Be", 0.2759, 0.4114, 0.1201], ["O", 0.881, 0.7631, 0.5408], ["O", 0.0935, 0.9149, 0.079], ["N", 0.3195, 0.6867, 0.6587], ["Be", 0.7889, 0.2881, 0.4411], ["Be", 0.8289, 0.9967, 0.705], ["Be", 0.1022, 0.5, 0.8404], ["B", 0.6867, 0.5212, 0.4383], ["Be", 0.2794, 0.9122, 0.2977], ["N", 0.1687, 0.5477, 0.7288], ["Be", 0.1035, 0.0232, 0.4145], ["Be", 0.923, 0.0987, 0.8898], ["N", 0.1368, 0.4758, 0.1023], ["O", 0.7016, 0.7891, 0.6422], ["O", 0.4956, 0.6696, 0.0067], ["B", 0.4186, 0.0972, 0.3195], ["O", 0.0547, 0.4852, 0.3086], ["O", 0.539, 0.3211, 0.0425], ["N", 0.173, 0.1198, 0.5189], ["O", 0.1628, 0.9757, 0.3005], ["O", 0.8093, 0.489, 0.2566], ["O", 0.9778, 0.9742, 0.9127], ["B", 0.7713, 0.1326, 0.5403], ["N", 0.663, 0.1444, 0.0015], ["O", 0.053, 0.5327, 0.5473], ["Be", 0.9879, 0.2466, 0.3877], ["O", 0.0814, 0.311, 0.4632], ["B", 0.1147, 0.5942, 0.0543], ["B", 0.4612, 0.0757, 0.7784], ["O", 0.0952, 0.2553, 0.6634], ["B", 0.6342, 0.7055, 0.6963], ["O", 0.5595, 0.047, 0.8417], ["B", 0.8184, 0.8043, 0.6404], ["O", 0.7253, 0.9367, 0.1234], ["O", 0.2468, 0.884, 0.655], ["O", 0.6805, 0.536, 0.0948], ["B", 0.3029, 0.1249, 0.5175], ["O", 0.3971, 0.9791, 0.3283], ["O", 0.5156, 0.1433, 0.3788], ["O", 0.8137, 0.0978, 0.8018], ["O", 0.7642, 0.3227, 0.1157], ["O", 0.7161, 0.4461, 0.7038], ["B", 0.9605, 0.6478, 0.904], ["B", 0.9553, 0.0716, 0.2754], ["N", 0.7312, 0.1418, 0.413], ["B", 0.0875, 0.1611, 0.7413], ["O", 0.6494, 0.9808, 0.3448], ["N", 0.0589, 0.386, 0.9125], ["O", 0.896, 0.5805, 0.8367], ["O", 0.5598, 0.3055, 0.5886], ["B", 0.9889, 0.1869, 0.0938], ["O", 0.061, 0.9461, 0.5284], ["N", 0.9426, 0.7595, 0.9546], ["O", 0.779, 0.0266, 0.5864], ["B", 0.1171, 0.0262, 0.5959], ["Be", 0.9264, 0.8563, 0.8512], ["Be", 0.0644, 0.453, 0.4506], ["O", 0.9199, 0.6674, 0.3633], ["B", 0.1193, 0.2347, 0.5497], ["O", 0.8812, 0.2963, 0.333], ["O", 0.1284, 0.6942, 0.1185], ["Be", 0.5582, 0.03, 0.9822], ["Be", 0.4117, 0.9215, 0.462], ["Be", 0.9278, 0.5707, 0.2765], ["Be", 0.2621, 0.9367, 0.0248], ["Be", 0.6241, 0.6427, 0.0259], ["B", 0.105, 0.5997, 0.6302], ["O", 0.4119, 0.7852, 0.4886], ["N", 0.3638, 0.0001, 0.7694], ["O", 0.0332, 0.1864, 0.8467], ["Be", 0.3622, 0.7088, 0.3771], ["Be", 0.6815, 0.4059, 0.0347], ["O", 0.2557, 0.0516, 0.0979], ["B", 0.6189, 0.0901, 0.3867]]}, "structure_after_r2scan": {"lattice_angstrom": [[11.492, -0.03, -0.297], [-0.03, 11.467, 0.155], [-0.297, 0.155, 11.419]], "sites_fractional": [["N", 0.6475, 0.2575, 0.7765], ["O", 0.1807, 0.9329, 0.9086], ["B", 0.9894, 0.3024, 0.8475], ["O", 0.7559, 0.6129, 0.4632], ["O", 0.3746, 0.5762, 0.3813], ["O", 0.6664, 0.6373, 0.8337], ["B", 0.2158, 0.7667, 0.6355], ["B", 0.7798, 0.5554, 0.1475], ["B", 0.5578, 0.2032, 0.0356], ["B", 0.1408, 0.4501, 0.234], ["O", 0.3445, 0.2266, 0.4728], ["N", 0.1058, 0.7262, 0.5998], ["O", 0.551, 0.896, 0.0249], ["O", 0.7156, 0.4088, 0.4581], ["B", 0.8522, 0.68, 0.453], ["Be", 0.4087, 0.5795, 0.9611], ["O", 0.8766, 0.6221, 0.1295], ["N", 0.7973, 0.2433, 0.5861], ["O", 0.3314, 0.2941, 0.0703], ["O", 0.7129, 0.4238, 0.901], ["O", 0.0095, 0.1224, 0.3654], ["Be", 0.8485, 0.7419, 0.0563], ["O", 0.8863, 0.3164, 0.7961], ["O", 0.2399, 0.3847, 0.2604], ["O", 0.4675, 0.1259, 0.0522], ["O", 0.8975, 0.1693, 0.0157], ["B", 0.8343, 0.9202, 0.1768], ["B", 0.5524, 0.2474, 0.691], ["O", 0.5756, 0.5495, 0.3867], ["O", 0.3334, 0.5637, 0.8543], ["Be", 0.8169, 0.3662, 0.2388], ["O", 0.3942, 0.4791, 0.0672], ["B", 0.4645, 0.5021, 0.3819], ["B", 0.7654, 0.0405, 0.3356], ["Be", 0.3465, 0.1543, 0.1135], ["O", 0.4548, 0.1822, 0.7114], ["B", 0.3334, 0.9678, 0.6594], ["N", 0.8593, 0.0065, 0.2678], ["B", 0.6876, 0.3743, 0.7953], ["B", 0.273, 0.5976, 0.7534], ["Be", 0.7746, 0.2132, 0.0505], ["O", 0.7105, 0.7591, 0.0259], ["O", 0.2965, 0.7802, 0.2909], ["Be", 0.1508, 0.0168, 0.1702], ["Be", 0.0261, 0.7933, 0.086], ["O", 0.9059, 0.8345, 0.1516], ["O", 0.0249, 0.0937, 0.1665], ["B", 0.4216, 0.7214, 0.6221], ["Be", 0.2581, 0.7553, 0.1614], ["O", 0.0554, 0.2838, 0.1031], ["B", 0.0796, 0.94, 0.9639], ["B", 0.4262, 0.3651, 0.0547], ["Be", 0.6986, 0.3618, 0.5896], ["N", 0.0964, 0.0389, 0.7135], ["N", 0.3718, 0.0178, 0.5511], ["O", 0.0836, 0.6025, 0.9364], ["Be", 0.768, 0.5383, 0.8179], ["O", 0.4473, 0.3803, 0.3762], ["Be", 0.3333, 0.3007, 0.337], ["O", 0.5209, 0.6924, 0.6839], ["Be", 0.2102, 0.9734, 0.7839], ["B", 0.0809, 0.3791, 0.0283], ["N", 0.8595, 0.8671, 0.7312], ["O", 0.3621, 0.177, 0.2601], ["O", 0.3299, 0.8195, 0.0658], ["Be", 0.4745, 0.2824, 0.4761], ["Be", 0.0111, 0.817, 0.5508], ["Be", 0.4534, 0.7951, 0.0227], ["Be", 0.6681, 0.1374, 0.8584], ["Be", 0.8052, 0.2275, 0.7298], ["B", 0.6628, 0.8605, 0.0564], ["Be", 0.2779, 0.411, 0.123], ["O", 0.8777, 0.7666, 0.5416], ["O", 0.1022, 0.9091, 0.0831], ["N", 0.3137, 0.6918, 0.6689], ["Be", 0.7955, 0.2952, 0.4463], ["Be", 0.804, 0.9935, 0.7102], ["Be", 0.099, 0.5016, 0.8371], ["B", 0.6857, 0.5226, 0.4301], ["Be", 0.2862, 0.9132, 0.3033], ["N", 0.1605, 0.5502, 0.7241], ["Be", 0.1117, 0.0298, 0.411], ["Be", 0.9188, 0.0983, 0.8909], ["N", 0.1385, 0.4748, 0.1013], ["O", 0.7149, 0.7261, 0.6511], ["O", 0.4974, 0.6758, 0.9907], ["B", 0.4243, 0.0967, 0.3254], ["O", 0.0585, 0.4873, 0.3046], ["O", 0.5391, 0.3268, 0.0419], ["N", 0.176, 0.1166, 0.5251], ["O", 0.1721, 0.98, 0.304], ["O", 0.8016, 0.498, 0.2545], ["O", 0.9729, 0.9745, 0.9198], ["B", 0.7651, 0.1345, 0.5404], ["N", 0.6606, 0.1495, 0.0048], ["O", 0.042, 0.5295, 0.5398], ["Be", 0.9967, 0.253, 0.383], ["O", 0.0931, 0.3117, 0.4629], ["B", 0.1207, 0.5937, 0.053], ["B", 0.4536, 0.0802, 0.7794], ["O", 0.0961, 0.2504, 0.6638], ["B", 0.634, 0.6874, 0.7254], ["O", 0.554, 0.0494, 0.8435], ["B", 0.8164, 0.7872, 0.6497], ["O", 0.7273, 0.9364, 0.1223], ["O", 0.2376, 0.8875, 0.6535], ["O", 0.6846, 0.5423, 0.0733], ["B", 0.305, 0.1208, 0.5188], ["O", 0.4055, 0.9782, 0.3372], ["O", 0.5227, 0.1441, 0.3891], ["O", 0.8051, 0.0969, 0.8052], ["O", 0.7683, 0.3256, 0.1195], ["O", 0.7093, 0.4491, 0.7018], ["B", 0.9652, 0.6496, 0.9046], ["B", 0.9619, 0.0727, 0.2684], ["N", 0.7419, 0.1448, 0.4053], ["B", 0.0794, 0.1545, 0.7401], ["O", 0.6536, 0.99, 0.3307], ["N", 0.0624, 0.384, 0.909], ["O", 0.8982, 0.5812, 0.8372], ["O", 0.5588, 0.3043, 0.5837], ["B", 0.9918, 0.1865, 0.0889], ["O", 0.0559, 0.9465, 0.5153], ["N", 0.949, 0.7578, 0.9577], ["O", 0.7489, 0.0292, 0.5896], ["B", 0.1125, 0.0202, 0.5943], ["Be", 0.9159, 0.8582, 0.8582], ["Be", 0.0645, 0.4514, 0.4459], ["O", 0.922, 0.6775, 0.3638], ["B", 0.1255, 0.2322, 0.5525], ["O", 0.8865, 0.312, 0.344], ["O", 0.1349, 0.6901, 0.1212], ["Be", 0.5545, 0.0345, 0.986], ["Be", 0.4198, 0.9204, 0.4726], ["Be", 0.9228, 0.5838, 0.2725], ["Be", 0.2625, 0.934, 0.0281], ["Be", 0.6312, 0.6528, 0.9717], ["B", 0.0993, 0.5981, 0.6189], ["O", 0.4174, 0.7832, 0.505], ["N", 0.3535, 0.0058, 0.7737], ["O", 0.0324, 0.182, 0.8461], ["Be", 0.3627, 0.7067, 0.3915], ["Be", 0.6851, 0.4087, 0.0331], ["O", 0.259, 0.0504, 0.0973], ["B", 0.6279, 0.0947, 0.3813]]}, "run_times": ["r²SCAN and HSE06 on the channel's crystal in our DFT code (8 atoms): 8 s on 16 vCPUs (Intel Xeon).", "melt, quench and vibrations of the glass with PET-MAD, 6 runs (145 atoms): 2,279 to 2,402 s each on 4 vCPUs (AMD EPYC, Intel Xeon).", "r²SCAN relaxation of the glass in our DFT code, 6 runs (145 atoms): 237 to 448 s each on 16 vCPUs (Intel Xeon).", "levels of the glass in our DFT code, once with HSE06 and twice with dielectric-dependent PBE0, 6 runs (145 atoms): 210 to 900 s each on 16 vCPUs (Intel Xeon).", "melt and quench of the insulator on the channel with PET-MAD, 10 runs (316 atoms): 1,081 to 1,471 s each on 16 vCPUs (AMD EPYC, Intel Xeon).", "r²SCAN relaxation of the stack in our DFT code, 10 runs (412 atoms): 221 to 407 s each on 16 vCPUs (Intel Xeon)."]}